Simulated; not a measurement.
{"formula": "Y4SiTeS2", "space_group": "P2/m", "property": "electric field gradients and quadrupole couplings", "method": {"name": "r²SCAN", "program": "dft", "known_error": "In our tests on 74 crystals, 83 quadrupole couplings of various elements lay typically 10% from the measured ones, and within 25% four times in five, though small ones can be far off."}, "notes": ["The gradients are for atoms at rest. Vzz is the tensor's principal value of largest size. A coupling is the size of eQVzz/h, for the isotope's tabulated quadrupole moment Q (Stone, IAEA, INDC(NDS)-0833, 2021). A site's number counts its element's sites in the structure's order.", "Spin–orbit coupling is left out, which can move the gradients at and beside Te. In our tests it moved some heavy elements' by next to nothing, and Bi's in Bi₂Se₃ by over half."], "caution": "Some of these results are doubtful; see the notes after them.", "values": {"sites": {"Y1": {"Vzz_1e21_V_per_m2": -2.13, "asymmetry": 0.21}, "Y2": {"Vzz_1e21_V_per_m2": 2.76, "asymmetry": 0.6}, "Si": {"Vzz_1e21_V_per_m2": 0.17, "asymmetry": 0.91}, "Te": {"Vzz_1e21_V_per_m2": 4.34, "asymmetry": 0.37}, "S1": {"Vzz_1e21_V_per_m2": -1.4, "asymmetry": 0.27, "Vzz_axis": "at 61° to its shortest bond (to Y)", "isotope": "33S", "quadrupole_coupling_size_MHz": 2.36, "highest_NQR_line_MHz": 1.19}, "S2": {"Vzz_1e21_V_per_m2": -1.81, "asymmetry": 0.6, "Vzz_axis": "at 52° to its shortest bond (to Y)", "isotope": "33S", "quadrupole_coupling_size_MHz": 3.03, "highest_NQR_line_MHz": 1.6}}}, "structure": {"cell": {"a": 7.025, "b": 4.073, "c": 7.189, "beta": 109.29}, "sites": [["Y", "2m", 0.2684, 0, 0.7791], ["Y", "2n", 0.2537, 0.5, 0.2339], ["Si", "1a", 0, 0, 0], ["Te", "1f", 0, 0.5, 0.5], ["S", "1e", 0.5, 0.5, 0], ["S", "1g", 0.5, 0, 0.5]], "relaxed_in": "r²SCAN", "starting_structure": "a calculated one from the Alexandria database"}, "ground_state": {"method": "r²SCAN", "program": "dft", "energy_above_hull_meV_per_atom": 62, "magnetic_order": "none"}, "notes_on_the_results": {"notes": ["By Löwdin's projections, S1's p orbital along the axis of Vzz holds 1.58 electrons, and the two across it 1.57 each on average; S2's p orbital along the axis of Vzz holds 1.63 electrons, and the two across it 1.60 each on average. These counts move charge from anions to cations, so they compare only between sites with like neighbours, and to about 0.03 electron. In our tests an imbalance of under 0.2 electron followed the gradient poorly.", "At Y1, Y2, Si and Te, a coarser mesh of k-points may change the gradient by up to a quarter, or by 0.04 × 10²¹ V/m² where it is small.", "Where the asymmetry is near 1, Vzz's sign and axis say little."]}, "run_times": {"this_property": ["r²SCAN single point with electric field gradients, 2 runs (8 atoms): 14 s (960 k-points) and 19 s (1,920 k-points) on 16 vCPUs (AMD EPYC).", "r²SCAN single point (8 atoms, 432 k-points): 13 s on 16 vCPUs (AMD EPYC).", "Together these used 12 vCPU-minutes."]}}